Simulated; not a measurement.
{"formula": "MgTiO3", "space_group": "R3c", "property": "phonon spectrum", "method": {"name": "harmonic phonons by finite displacements in r²SCAN", "program": "The DFT code for the forces and phonopy 4.13 for the interpolation, with our own scripts for the force constants and sums", "known_error": "In our tests of r²SCAN on insulators without moments, the highest optical frequency at Γ, without any longitudinal shift, was typically 1.3% from the measured one (91 crystals) and the entropy at 298 K 1.2% (62), with nine in ten within about 6 and 4%, but one soft polar mode was 30% too low."}, "notes": ["The force constants are from frozen waves at 8 distinct wavevectors, on a superlattice that is at least 14 Å across.", "The LO–TO splitting is from Born charges and ε∞ found by perturbation theory with r²SCAN.", "The optical frequencies at Γ are without the shift of the longitudinal modes.", "The sums over the modes are given whether or not the crystal survives to each temperature, and leave out anharmonicity and thermal expansion.", "An instability between the calculated wavevectors could be missed, as could a weak one to a uniform strain.", "The Debye temperature is that of a Debye spectrum with the same mean frequency, and can lie far from the usual one, which rests on the sound waves.", "The dispersion's lines are in the reciprocal axes of the conventional cell, and run from Γ up to the wave that doubles the primitive cell. A point with * is interpolated, which is least sure for the lowest branches, and can make a real mode imaginary. At ζ = 0 the longitudinal modes have their shift for that direction.", "Wavevectors q are in the reciprocal axes of the conventional cell.", "The remaining notes are on the crystal's structure and ground state.", "In a wide-gap oxide of Ti, V, Nb, Ta, Mo or W, the gap in r²SCAN is typically 0 to 15% below the measured edge of absorption, by our tests."], "caution": "The crystal's structure or ground state is in some doubt; see the notes after the results.", "structure": {"cell": {"a": 5.069, "c": 13.74}, "sites": [["Mg", "6a", 0, 0, 0], ["Ti", "6a", 0, 0, 0.2141], ["O", "18b", 0.0426, 0.3465, 0.2735]], "relaxed_in": "r²SCAN", "starting_structure": "a calculated one from the Materials Cloud three-dimensional crystals database, as copied in the data set Massive Atomic Diversity"}, "values": {"has_imaginary_modes": false, "highest_frequency_cm-1": 834, "optical_frequencies_at_gamma_cm-1": [250, 250, 253, 286, 286, 301, 308, 320, 320, 333, 333, 365, 365, 392, 409, 409, 441, 449, 461, 461, 521, 590, 590, 600, 628, 628, 797], "highest_longitudinal_frequency_at_gamma_cm-1": 834, "frequencies_at_zone_boundary_cm-1": {"q = (0, 0, 3/2)": [164, 164, 164, 164, 244, 244, 297, 297, 307, 307, 307, 307, 370, 370, 370, 370, 403, 403, 444, 444, 444, 444, 531, 531, 600, 600, 600, 600, 799, 799], "q = (0, 1/2, 1)": [165, 181, 190, 197, 235, 260, 265, 272, 272, 294, 316, 326, 341, 346, 377, 378, 393, 416, 417, 426, 466, 473, 494, 541, 559, 571, 596, 685, 788, 793], "q = (1/2, 0, 1/2)": [165, 165, 182, 182, 226, 226, 288, 288, 310, 310, 330, 330, 346, 346, 364, 364, 402, 402, 424, 424, 460, 460, 492, 492, 597, 597, 657, 657, 804, 804]}, "dispersion_cm-1": {"(ζ, 0, 0)": {"ζ = 0": [0, 0, 0, 250, 253, 280, 286, 294, 301, 308, 320, 332, 333, 335, 365, 374, 392, 409, 441, 449, 457, 461, 521, 533, 590, 600, 624, 628, 797, 834], "ζ = 3/4": [126, 149, 199, 223, 228, 235, 278, 284, 291, 302, 315, 339, 341, 354, 361, 371, 401, 418, 436, 437, 464, 473, 498, 504, 574, 610, 610, 647, 796, 801], "ζ = 3/2": [165, 181, 190, 197, 235, 260, 265, 272, 272, 294, 316, 326, 341, 346, 377, 378, 393, 416, 417, 426, 466, 473, 494, 541, 559, 571, 596, 685, 788, 793]}, "(ζ, ζ, 0)": {"ζ = 0": [0, 0, 0, 250, 253, 280, 286, 294, 301, 308, 320, 332, 333, 335, 365, 374, 392, 409, 441, 449, 457, 461, 521, 533, 590, 600, 624, 628, 797, 834], "ζ = 1/3*": [166, 181, 197, 199, 203, 228, 261, 283, 292, 312, 322, 332, 351, 355, 374, 388, 396, 410, 414, 426, 449, 465, 486, 499, 563, 589, 657, 671, 791, 803], "ζ = 1/2": [165, 181, 190, 197, 235, 260, 265, 272, 272, 294, 316, 326, 341, 346, 377, 378, 393, 416, 417, 426, 466, 473, 494, 541, 559, 571, 596, 685, 788, 793]}, "(0, 0, ζ)": {"ζ = 0": [0, 0, 0, 250, 250, 253, 286, 286, 307, 320, 320, 333, 333, 365, 365, 392, 407, 409, 409, 441, 461, 461, 491, 521, 590, 590, 628, 628, 797, 802], "ζ = 3/4*": [77, 77, 158, 229, 229, 246, 291, 291, 291, 324, 324, 342, 342, 365, 373, 373, 400, 420, 420, 428, 457, 457, 510, 530, 589, 589, 619, 619, 798, 800], "ζ = 3/2": [164, 164, 164, 164, 244, 244, 297, 297, 307, 307, 307, 307, 370, 370, 370, 370, 403, 403, 444, 444, 444, 444, 531, 531, 600, 600, 600, 600, 799, 799]}}, "density_of_states": {"bin_width_cm-1": 50, "percent_of_modes": [0, 1, 2, 8, 8, 11, 14, 12, 11, 10, 3, 6, 4, 3, 0, 5, 2]}, "mean_frequency_cm-1": 402, "mean_frequency_by_element_cm-1": {"Mg": 326, "Ti": 331, "O": 450}, "debye_temperature_of_the_mean_frequency_K": 770, "widest_gap_cm-1": 103, "branch_groups": [{"branches": 24, "range_cm-1": [0, 541], "kinetic_energy_percent": {"O": 54, "Mg": 24, "Ti": 21}}, {"branches": 4, "range_cm-1": [559, 685], "kinetic_energy_percent": {"O": 82, "Ti": 16}}, {"branches": 2, "range_cm-1": [788, 834], "kinetic_energy_percent": {"O": 85, "Ti": 13}}], "zero_point_energy_meV_per_atom": 74.7, "vibrational_free_energy_meV_per_atom": {"50 K": 75, "100 K": 74, "200 K": 69, "298 K": 57, "600 K": -14, "1000 K": -162}, "vibrational_entropy_J_per_K_mol_atoms": {"50 K": 0.3, "100 K": 2.0, "200 K": 8.4, "298 K": 14.8, "600 K": 29.4, "1000 K": 41.4}, "isochoric_heat_capacity_J_per_K_mol_atoms": {"50 K": 0.9, "100 K": 5.1, "200 K": 13.6, "298 K": 18.2, "600 K": 22.9, "1000 K": 24.2}, "isochoric_specific_heat_at_298_K_J_per_g_K": 0.758, "mean_on_site_force_constant_N_per_m": {"Mg": 169, "Ti": 396, "O": 218}, "rms_displacement_along_one_axis_at_298_K_Å": {"Mg": 0.071, "Ti": 0.058, "O": 0.07}, "rms_displacement_along_one_axis_at_0_K_Å": {"Mg": 0.049, "Ti": 0.037, "O": 0.053}, "rms_displacement_by_axis_at_298_K_Å": {"Mg": {"c": 0.073, "perpendicular to c": 0.07}, "Ti": {"c": 0.057, "perpendicular to c": 0.059}, "O": {"c": 0.072, "perpendicular to c": 0.069}}}, "measured": ["Measured on MgTiO3 (R-3): Debye temperature 687 K (from elastic constants, from the density and sound velocities measured by Liebermann).", "Measured on MgTiO3 (R-3): heat capacity 91.88 J/(mol K) (298 K).", "Measured on MgTiO3 (geikielite, R-3): heat capacity 91.9 J/(mol K) (298.15 K).", "Measured on MgTiO3 (R-3): highest zone-centre phonon 714 cm⁻¹ (powder, 293 K, Raman spectroscopy).", "Measured on MgTiO3 (R-3): standard entropy 74.56 J/(mol K) (298.15 K, low-temperature calorimetry).", "Measured on MgTiO3 (geikielite, rhombohedral, R-3): standard entropy 17.82 cal/(mol K), or 14.91 J/(K·mol of atoms) (298 K).", "Measured on MgTiO3 (R-3): standard entropy 74.65 J/(mol K), or 14.93 J/(K·mol of atoms) (298.15 K, adiabatic calorimetry)."], "ground_state": {"method": "r²SCAN", "program": "dft", "energy_above_hull_meV_per_atom": 21, "magnetic_order": "none"}, "notes_on_the_results": {"notes": ["The zone's boundary is listed only where a wave doubles the cell. The softest mode there has 42% of its kinetic energy on Ti, 36% on O and 22% on Mg, and moves the atoms mostly perpendicular to c.", "The remaining notes are on the crystal's structure and ground state.", "The crystal lies 21 meV per atom above another structure of this formula, a measured one (COD 9003758) in space group R-3."]}, "run_times": {"this_property": ["r²SCAN single point, 31 runs: from 9 s (10 atoms, 128 k-points) to 51 s (20 atoms, 64 k-points) on 4 vCPUs, summing to 13 min.", "r²SCAN single point, 60 runs (40 atoms, 32 k-points): 13 to 22 s each on 16 vCPUs (AMD EPYC), summing to 17 min.", "r²SCAN single point, 15 runs (20 atoms, 64 k-points): 23 to 27 s each on 4 vCPUs (AMD EPYC), summing to 6.2 min.", "r²SCAN DFPT permittivity and Born charges with their ground state (10 atoms, 108 k-points, further k-points of its own for the field's response): 13 s on 4 vCPUs (AMD EPYC).", "phonopy, phonon spectrum and thermal properties from given force constants (10 atoms): 3 s on 4 vCPUs (AMD EPYC).", "phonopy, phonon density of states from given force constants (10 atoms): 2 s on 4 vCPUs (AMD EPYC).", "phonopy, phonon dispersion from given force constants (10 atoms): 1 s on 4 vCPUs (AMD EPYC).", "Together these used 5.8 vCPU-hours."]}}